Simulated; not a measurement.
{"formula": "AgBiCr2O8", "space_group": "I-4", "property": "refractive index and optical absorption", "method": {"name": "r²SCAN by independent particles, moved to HSE06's gap, without excitons, local fields, phonons or spin–orbit coupling", "program": "dft", "known_error": "In our tests on 54 crystals with direct gaps over 1.2 eV, it missed the refractive index measured below the gap by 3% on average, while Abbe numbers were about a quarter too high, and absorption near the edge was often only half the measured."}, "notes": ["If p, d or f levels of Bi form a band edge, spin–orbit coupling mixes them, which can brighten a weak or forbidden transition, though not one that parity forbids.", "The chromate ion also absorbs light below this gap, by an excitation within the ion, so the gap is no edge of absorption. The onsets and the Abbe number are then too high, and the index too low.", "The onsets share the error of HSE06's gap. We have no test on chromates, and in our tests on 35 oxides of other early transition metals with wide gaps, HSE06 lay 1.0 eV above the measured edge of absorption on average.", "Coordinates of k are in the reciprocal axes of the conventional cell.", "The remaining notes are on the crystal's structure and ground state.", "The gap in r²SCAN is typically 20 to 30% too narrow, by our tests.", "With spin–orbit coupling a gap in r²SCAN is usually too narrow, so it needn't be nearer the real one than the gap without."], "caution": "Some of these results are doubtful; see the notes after them.", "values": {"refractive_index_at_long_wavelengths": 2.61, "electronic_permittivity": 6.8, "refractive_index_at_589_nm": 2.89, "refractive_index_at_589_nm_by_polarisation": {"across c": 2.97, "along c": 2.73}, "birefringence_at_long_wavelengths": 0.151, "birefringence_at_589_nm": 0.237, "abbe_number": null, "onset_of_direct_absorption_at_1_per_μm_eV": 2.55, "onset_above_band_gap_eV": 0.01, "onset_of_direct_absorption_at_10_per_μm_eV": 2.82, "direct_absorption_at_589_nm_per_μm": 0, "efficiency_of_an_ideal_solar_cell_0.5_μm_thick_by_direct_absorption_percent": 11.4}, "structure": {"cell": {"a": 5.068, "c": 11.632}, "sites": [["Ag", "2a", 0, 0, 0], ["Bi", "2c", 0, 0.5, 0.25], ["Cr", "2b", 0, 0, 0.5], ["Cr", "2d", 0, 0.5, 0.75], ["O", "8g", 0.1232, 0.2399, 0.4202], ["O", "8g", 0.1296, 0.7436, 0.8258]], "relaxed_in": "r²SCAN", "starting_structure": "a measured one from the Crystallography Open Database"}, "ground_state": {"method": "r²SCAN", "program": "dft", "energy_above_hull_meV_per_atom": 0, "magnetic_order": "none"}, "notes_on_the_results": {"notes": ["Every transition is moved up by 0.98 eV, which makes the least direct gap 2.55 eV, as in HSE06. That is also its band gap, to within 0.02 eV.", "The transition across r²SCAN's least direct gap, at a point near k = (0.06, 0.44, 0.06), is weak: its Kane energy 2|p|²/m is 0.12 eV, as a mean over polarisations (0.16 across c and 0.04 along c). No transition at that point up to 3.0 eV higher has a mean Kane energy of 1 eV.", "The polarisations' onsets lie close together: their spread, from where one reaches 1 per μm to where all do, is 0.01 eV.", "Up to 10 eV, the mean ε₂, smoothed, has peaks of 9.0 at 3.5 eV, 7.0 at 5.7 eV and 6.4 at 7.8 eV.", "The mean index rises by 0.4663 from 656 to 486 nm, for an Abbe number of 4.1, which doesn't count, since the crystal absorbs at or near those wavelengths.", "Sunlight (AM1.5G) offers 5.7 mA/cm² above the band gap of 2.54 eV, of which a film 500 nm thick on a mirror, with no reflection at its front, absorbs 5.6. With only the radiative loss of a perfect absorber with that gap, a film's efficiency would be 11.4%.", "Spin–orbit coupling, which is left out, narrows the least direct gap by 0.25 eV, and may move the onsets by as much."]}, "run_times": {"this_property": ["HSE06 single point with band energies (12 atoms, 75 k-points, bands at 5 k-points): 63 s on 16 vCPUs (AMD EPYC).", "r²SCAN single point with independent-particle optics, 2 runs (12 atoms, 128 k-points): 17 s (1 k-point for the optics, 28 empty bands) and 2.0 min (44 empty bands) on 4 vCPUs (AMD EPYC).", "Together these used 26 vCPU-minutes."]}}